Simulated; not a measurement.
{"formula": "InAs", "space_group": "F-43m", "property": "a dopant's or impurity's charge states, levels and formation energy", "of": {"defect": "Sc on In's site"}, "series": ["Guests on In's site in InAs (F-43m)", "Sc on In's site in different crystals"], "results": {"r²SCAN+rVV10": {"method": {"name": "r²SCAN+rVV10 supercell at one k-point, searched from several starting structures in PBEsol, corrected for its size, and set against HSE06's band edges, with the energies of the states that are stable or nearly so from a larger supercell of 128 atoms at four k-points", "program": "VASP 6.6.1 for the supercells and the alignment of the band edges, and our DFT code for the host's permittivities, gap in HSE06 and competing phases, with our own scripts for the search, the relaxations and the size correction", "known_error": "As it's run here, against 16 measured levels of s and p elements on a site (12 in Si or Ge), this method was 0.09 eV off on average, or 7% of the gap (34% at worst), where guessing mid-gap is 31% off. That passed our mark. It gave no value for 2 more. For impurities of all sorts it missed our pass mark in Ge, since it lacked over a fifth of the levels and it often mistook the change from one guest to another: 29 levels were 24% of the gap off on average, and mostly too high. The tests of the method as it's run here weren't blind: the calculation, and our rules for which values count, were refined after results on those cases had been seen, though nothing was fitted to them. Formation energies were checked only for 8 interstitial 3d metals in Si, and were 0.43 eV (16%) from measured ones on average, and mostly too low.", "formation_energies": "They are VASP's, all lowered by 0.02 eV, which is our DFT code's difference from it on single points at a charge of 0, each with its own elements. That is because VASP's PAW files here are lighter."}, "values": {"host_band_gap_in_HSE06_eV": 0.43, "stable_charges": [0], "transition_levels": [], "formation_energy_with_fermi_level_at_valence_band_top_eV": {"0": 1.29}, "formation_energy_with_fermi_level_in_mid_gap_eV": 1.29, "growth_for_these_energies": {"favours_the_defect": "most", "chemical_potentials_from_elements_at_0_K_eV": {"Sc": -3.23, "In": -0.72}, "in_equilibrium_with": ["solid ScAs from the Materials Project"]}}, "bader_charges": {"method": "Bader's partition of r²SCAN+rVV10's density in our DFT code, on VASP's structures and spins, in units of e. They are usually much smaller than formal charges.", "by_the_cell's_charge": {"0": {"guest": 1.69, "atom_that_it_replaces": 0.84, "nearest_neighbours": [{"element": "As", "count": 4, "mean_charge": -1.06, "in_the_perfect_crystal": -0.84}]}}}, "second_code": {"method": "Our DFT code repeated the stable states in r²SCAN+rVV10 as single points on VASP's structures and spins, with its own PAW files and its own energies of the elements. It then searched each for a lower electronic state, with the spin free and the atoms held. The structures, the band edges, any change in a larger supercell and any hydrogen-like estimate are taken from the first calculation, so those aren't checked.", "formation_energy_from_the_elements_in_mid_gap": {"VASP_eV": -1.2, "dft_eV": -1.22, "difference_as_percent": -1.7}, "search_by_charge": {"0": "It found no state more than 0.05 eV lower."}}}, "HSE06": {"method": {"name": "HSE06 supercell at one k-point, with the atoms relaxed from where r²SCAN+rVV10 left them after a search in PBEsol, and corrected for its size, with r²SCAN+rVV10's changes of energy in a larger supercell of 128 atoms at four k-points", "program": "Our DFT code, after the semilocal runs in VASP 6.6.1, with our own scripts for the search, the relaxations and the size correction", "known_error": "As it's run here, against 18 measured levels of s and p elements on a site (13 in Si or Ge), this method was 0.08 eV off on average, or 9% of the gap (36% at worst), and mostly too high, where guessing mid-gap is 32% off. That passed our mark. For impurities of all sorts it missed our pass mark in Ge, since it lacked over a fifth of the levels and it often mistook the change from one guest to another: 30 levels were 24% of the gap off on average, and mostly too high. The tests of the method as it's run here weren't blind: the calculation, and our rules for which values count, were refined after results on those cases had been seen, though nothing was fitted to them."}, "values": {"host_band_gap_eV": 0.43, "stable_charges": [0], "transition_levels": []}}, "DD-RSH-CAM": {"method": {"name": "DD-RSH-CAM supercell at one k-point, with the atoms relaxed from where r²SCAN+rVV10 left them after a search in PBEsol, and corrected for its size, with r²SCAN+rVV10's changes of energy in a larger supercell of 128 atoms at four k-points", "program": "Our DFT code, after the semilocal runs in VASP 6.6.1, with our own scripts for the search, the relaxations and the size correction", "known_error": "As it's run here, against 16 measured levels of s and p elements on a site (13 in Si or Ge), this method was 0.10 eV off on average, or 10% of the gap (42% at worst), and mostly too high, where guessing mid-gap is 31% off. That passed our mark. It gave no value for 2 more. For impurities of all sorts it missed our pass mark in Ge, since it lacked over a fifth of the levels and it often mistook the change from one guest to another: 30 levels were 23% of the gap off on average, and mostly too high. The tests of the method as it's run here weren't blind: the calculation, and our rules for which values count, were refined after results on those cases had been seen, though nothing was fitted to them."}, "values": {"host_band_gap_eV": 0.53, "stable_charges": [0], "transition_levels": []}}}, "formation_energy_from_the_elements_in_mid_gap": {"about": "The guest comes from its element at 0 K, and any atom that it replaces returns to its own, so no compound limits their chemical potentials. The Fermi level is in the middle of HSE06's gap, and each method has its own lowest charge there. The elements have r²SCAN's structures and magnetic orders in each method, but for weak moments and moves worth under 0.05 eV, and any change that r²SCAN found in a larger supercell is added in each. Unless it's noted otherwise, the r²SCAN and rev-vdW-DF2 values are VASP's, shifted by our DFT code's difference from it on single points in r²SCAN. The HSE06 value comes from the same code and supercells as its levels, with no dispersion forces. The rev-vdW-DF2 value comes from single points in VASP on r²SCAN's structures and spins, at each charge within 0.5 eV of the lowest in r²SCAN. HSE06's and rev-vdW-DF2's formation energies haven't been checked against measurements. HSE06's value rests on elemental Sc, and a hybrid is poorly suited to a metal with partly filled d bands.", "r²SCAN+rVV10": {"program": "VASP, shifted towards our DFT code", "charge": 0, "energy_eV": -1.22}, "HSE06": {"program": "our DFT code", "charge": 0, "energy_eV": -1.24, "by_charge_with_fermi_level_at_valence_band_top_eV": {"0": -1.24}}, "rev-vdW-DF2": {"program": "VASP, shifted towards our DFT code", "charge": 0, "energy_eV": -1.15}, "agreement": {"on_the_sign": "they agree", "spread_eV": 0.09, "spread_as_percent_of_the_mean_size": 7}}, "explaining_quantities": {"about": "These are for the first supercell, and the charges that came out stable, except those whose energy is only an estimate. Each functional relaxes from the last one's structure, and stops once it's predicted to gain under 8 meV more (16 in r²SCAN, after its first step), so distances may be a few hundredths of an Å off its own minimum, or still the last one's. One k-point can split bonds that should be equal, by as much as 6% for a soft centre in a narrow gap, and so a splitting of that size doesn't show a real distortion. A guest's move off its site may be false too. Orbitals are Kohn–Sham ones at the supercell's one k-point, which misses the band edges, and count from that functional's own valence-band top with no correction for the cell's charge, so they aren't transition levels. The nearest atoms needn't all be bonded.", "host_band_edges_on_r²SCAN+rVV10's_structure_with_the_mean_potentials_aligned": {"r²SCAN+rVV10": {"valence_band_top_eV": 0.0, "conduction_band_bottom_eV": 0.13}, "HSE06": {"valence_band_top_eV": -0.16, "conduction_band_bottom_eV": 0.26}}, "host_static_permittivity_in_HSE06_principal_values": [14.7, 14.7, 14.7], "r²SCAN+rVV10": {"moments_and_shares": "within VASP's atomic spheres", "nearest_atoms_of_the_replaced_atom_Å": {"As": [2.63, 2.63, 2.64, 2.64]}, "by_charge": {"0": {"nearest_atoms_Å": {"As": [2.62, 2.62, 2.63, 2.63]}, "largest_move_of_a_host_atom_Å": 0.08, "the_cell's_moment_μB": 0, "highest_filled_orbital": {"eV": -0.16, "percent_on_the_guest": 3}, "lowest_empty_orbital": {"eV": 1.5, "percent_on_the_guest": 12}}}}, "HSE06": {"moments_and_shares": "Hirshfeld's and Voronoi's, in our DFT code", "nearest_atoms_of_the_replaced_atom_Å": {"As": [2.63, 2.63, 2.64, 2.64]}, "by_charge": {"0": {"no_atom_moved_in_this_functional": true, "nearest_atoms_Å": {"As": [2.62, 2.62, 2.63, 2.63]}, "largest_move_of_a_host_atom_Å": 0.08, "the_cell's_moment_μB": 0, "highest_filled_orbital": {"eV": -0.22, "percent_on_the_guest": 2}, "lowest_empty_orbital": {"eV": 1.91, "percent_on_the_guest": 7}}}}, "DD-RSH-CAM": {"moments_and_shares": "Hirshfeld's and Voronoi's, in our DFT code", "nearest_atoms_of_the_replaced_atom_Å": {"As": [2.63, 2.63, 2.64, 2.64]}, "by_charge": {"0": {"no_atom_moved_in_this_functional": true, "nearest_atoms_Å": {"As": [2.62, 2.62, 2.63, 2.63]}, "largest_move_of_a_host_atom_Å": 0.08, "the_cell's_moment_μB": 0, "highest_filled_orbital": {"eV": -0.2, "percent_on_the_guest": 2}, "lowest_empty_orbital": {"eV": 2.0, "percent_on_the_guest": 7}}}}}, "structure": {"host": {"relaxed_in": "r²SCAN+rVV10", "relaxed_by": "our DFT code", "cell": {"a": 6.082}, "sites": [["In", "4a", 0, 0, 0], ["As", "4c", 0.25, 0.25, 0.25]], "starting_structure": "a measured one from the Crystallography Open Database"}, "defect_in_r²SCAN+rVV10": {"supercell_vectors_Å": [[9.123, 0.0, -9.123], [0.0, 9.123, -9.123], [9.123, 9.123, 0.0]], "the_16_nearest_atoms_from_the_guest_by_charge_Å": {"0": [["As", -1.54, -1.44, 1.56], ["As", 1.57, -1.44, -1.53], ["As", -1.47, 1.61, -1.47], ["As", 1.49, 1.59, 1.48], ["In", -3.05, -2.95, 0.02], ["In", 0.03, -2.95, -3.05], ["In", 3.08, -2.94, 0.01], ["In", 0.01, -2.94, 3.08], ["In", -3.02, 0.13, -3.02], ["In", 3.04, 0.14, 3.04], ["In", 3.07, 0.12, -3.03], ["In", -3.04, 0.12, 3.06], ["In", 0.01, 3.14, -3.02], ["In", -3.02, 3.14, 0.01], ["In", 0.02, 3.14, 3.04], ["In", 3.04, 3.14, 0.01]]}}}, "notes": {"on all the methods": ["Charges from +2 to −2 were calculated, in a supercell of 54 atoms whose images lie 12.9 Å apart. There, at one mean-value k-point, away from Γ, VASP relaxed 20 defect structures with PBEsol, and then, with r²SCAN+rVV10, the best at each charge that the defect held. A relaxation stops, often at its first step in the second functional, once it is predicted to gain under 4 meV more in the first or 8 meV in the second (16 after its first step), and that gain is counted. One that runs out of steps may have up to 50 meV left. The size correction (after Kumagai and Oba) uses a static permittivity of 14.7, from our DFT code's perturbation theory with HSE06. Of the structures in PBEsol, 4 began from random distortions, at a charge of 0. Where PBEsol left other forms near the best there, the lowest few were relaxed in r²SCAN+rVV10 too. That stage found no clearly lower state that is counted.", "At a charge of 0, it has 4 As at 2.63 Å, where In had 4 As at 2.63 Å.", "An electron that might trap itself beside it wasn't sought.", "Only the nearest neighbours are listed, so longer bonds may be left out.", "Every value leaves out spin–orbit coupling, which in r²SCAN+rVV10 narrows the host's gap by 0.11 eV (80%).", "The host was relaxed with its symmetry kept. On a coarser k-mesh that both codes took, VASP's gap with the supercell's PAW files differs from our DFT code's in HSE06 by −0.006 eV (−1.5%), and in DD-RSH-CAM by −0.042 eV (−7.8%). The conduction-band bottom is set by our DFT code's gap, so depths below it from VASP's cells would change by as much against VASP's own.", "DD-RSH-CAM's share of exact exchange comes from the electronic permittivity in HSE06, since r²SCAN nearly closes the gap, and wasn't made self-consistent. Fitted to the screening in the random-phase approximation on r²SCAN's bands, its inverse range is 1.17 Å⁻¹.", "Spin–orbit coupling closes the host's gap in r²SCAN, or nearly does, and may invert its bands, so that gap's change may understate how far the edges move.", "The search can still miss a lower structure. In 91 settled defects of a random sample, twelve further random starting structures at each charge that they held lowered the least energy at some Fermi level by over 0.1 eV in 11, in r²SCAN's first supercell. The median of those falls was 0.4 eV (17% of the gap), and the largest 1.9 eV. Counting unstable charges too, 27 of 424 states fell by over 0.1 eV. This record's values include no such further random structures.", "To scale any error here, 0.1 eV is 23% of this crystal's gap in HSE06. The tests and other runs of ours that the methods' notes cite mostly used earlier builds of the programs."], "on r²SCAN+rVV10": ["Aligned by the mean electrostatic potential, HSE06's valence-band top lies 0.16 eV below r²SCAN+rVV10's, and its conduction-band bottom 0.14 eV above r²SCAN+rVV10's, whose gap is 0.13 eV with the supercell's settings. Unless it is said below, a deep level stays put while those edges move, so its depth changes by that edge's shift.", "With r²SCAN+rVV10, VASP also relaxed the states that are stable or nearly so in a larger supercell, of 128 atoms whose images lie 17.2 Å apart, and corrected them likewise. That changed their energies by +0.02 eV at 0. In that cell they and the perfect crystal were last relaxed with four k-points in place of one, which by itself changed their energies by up to 0.01 eV. The results include those changes, while the structures are the first cell's. Any other charge takes the change of the nearest one that was repeated. Counting from the valence-band top, the first cell alone gave no level in the gap.", "The defect is neutral at every Fermi level, with no level in the gap.", "Where Sc has a partly filled d or f shell, its levels are less sure, since r²SCAN misplaces such a shell.", "With the Fermi level at the valence-band top, the formation energy is 2.81 eV at a charge of +2. By these runs that charge is never stable, and in a larger cell the defect may not keep it.", "The chemical potentials rest on energies at 0 K in r²SCAN+rVV10, by our DFT code, of the elements, the host and any competing phases, each relaxed within its symmetry and searched for lower magnetic states in small cells. Those phases were picked from lists of known and predicted crystals by earlier calculations and learned potentials' estimates, so one may have been missed. Unmeasured cells that seem to be only the host with a little of the guest weren't counted.", "The formation energy depends only on the difference between the two chemical potentials, and other pairs may give the same."], "on HSE06": ["Our DFT code then relaxed the perfect cell and two of the defect's structures in HSE06, on the same lattice but without dispersion forces. The perfect cell's atoms hardly moved. The valence-band top is the perfect cell's highest level, moved by HSE06's step from its k-point to the true top, and the gap of 0.4 eV is HSE06's by our DFT code.", "At each structure's end our DFT code searched for a lower electronic state, with the net spin free. The atoms were held in that search, so it can miss a state that is lower only once they have moved. For the states that count it found none more than 0.03 eV lower.", "With r²SCAN+rVV10, VASP also relaxed the states that are stable or nearly so in a larger supercell, of 128 atoms whose images lie 17.2 Å apart, and corrected them likewise. That changed their energies by +0.02 eV at 0. In that cell they and the perfect crystal were last relaxed with four k-points in place of one, which by itself changed their energies by up to 0.01 eV. HSE06 wasn't run in that cell, and its energies at those charges are given the same changes. Any other charge takes the change of the nearest one that was repeated.", "The defect is neutral at every Fermi level, with no level found in the gap. No positive state was found to be stable in the gap. No negative state was found to be stable in the gap.", "Counting from the valence-band top, the study from r²SCAN+rVV10's energies, in the same gap, has no level in the gap.", "The defect's own relaxation in HSE06 gained 0.07 eV at +2 and 0.00 eV at 0.", "Where Sc has a partly filled d or f shell, its levels are less sure, since its starting structures and spins come from semilocal functionals, and a hybrid too can misplace such a shell."], "on DD-RSH-CAM": ["Our DFT code then relaxed the perfect cell and two of the defect's structures in DD-RSH-CAM, on the same lattice but without dispersion forces. The perfect cell's atoms hardly moved. The valence-band top is the perfect cell's highest level, moved by DD-RSH-CAM's step from its k-point to the true top, and the gap of 0.5 eV is DD-RSH-CAM's by our DFT code. DD-RSH-CAM's share of exact exchange falls from 100% at short range to 8% at long range, which is the inverse of the crystal's electronic permittivity, and is half way between at 0.4 Å.", "At each structure's end our DFT code searched for a lower electronic state, with the net spin free. The atoms were held in that search, so it can miss a state that is lower only once they have moved. For the states that count it found none more than 0.03 eV lower.", "With r²SCAN+rVV10, VASP also relaxed the states that are stable or nearly so in a larger supercell, of 128 atoms whose images lie 17.2 Å apart, and corrected them likewise. That changed their energies by +0.02 eV at 0. In that cell they and the perfect crystal were last relaxed with four k-points in place of one, which by itself changed their energies by up to 0.01 eV. DD-RSH-CAM wasn't run in that cell, and its energies at those charges are given the same changes. Any other charge takes the change of the nearest one that was repeated.", "The defect is neutral at every Fermi level, with no level found in the gap. No positive state was found to be stable in the gap. No negative state was found to be stable in the gap.", "Counting from the valence-band top, the study from r²SCAN+rVV10's energies, in HSE06's gap of 0.4 eV, has no level in the gap.", "The defect's own relaxation in DD-RSH-CAM gained 0.04 eV at +2 and 0.00 eV at 0.", "Where Sc has a partly filled d or f shell, its levels are less sure, since its starting structures and spins come from semilocal functionals, and a hybrid too can misplace such a shell."]}, "run_times": ["HSE06 single point, with a search for lower states, in our DFT code (54 atoms): 255 s on 8 vCPUs (AMD EPYC).", "HSE06 relaxation, with a search for lower states, in our DFT code (54 atoms): 146 s on 8 vCPUs (AMD EPYC).", "HSE06 band edges of the host in our DFT code (2 atoms): 5 s on 16 vCPUs (AMD EPYC).", "HSE06 relaxation, with a search for lower states, in our DFT code, 2 runs (54 atoms): 12 to 13 s each on one H200.", "DD-RSH-CAM single point, with a search for lower states, in our DFT code (54 atoms): 230 s on 8 vCPUs (AMD EPYC).", "DD-RSH-CAM relaxation, with a search for lower states, in our DFT code (54 atoms): 110 s on 8 vCPUs (AMD EPYC).", "DD-RSH-CAM band edges of the host in our DFT code (2 atoms): 8 s on 16 vCPUs (AMD EPYC).", "DD-RSH-CAM relaxation, with a search for lower states, in our DFT code, 2 runs (54 atoms): 19 to 33 s each on one H200.", "HSE06 single point of a reference in our DFT code, 2 runs (1 to 2 atoms): 15 to 18 s each on 8 vCPUs (AMD EPYC).", "r²SCAN+rVV10 single point, with a search for lower states, in our DFT code, 2 runs (54 atoms): 42 to 44 s each on 8 vCPUs (AMD EPYC).", "r²SCAN+rVV10 single point of a reference in our DFT code, 2 runs (1 to 2 atoms): 3 to 8 s each on 8 vCPUs (AMD EPYC)."]}